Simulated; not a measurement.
{"formula": "LaPdAl", "space_group": "Pbcm", "property": "electric field gradients and quadrupole couplings", "method": {"name": "r²SCAN", "program": "our DFT code", "known_error": "In our tests on 74 crystals, 83 quadrupole couplings of various elements lay typically 10% from the measured ones, and within 25% four times in five, though small ones can be far off."}, "notes": ["The gradients are for atoms at rest. Vzz is the tensor's principal value of largest size. A coupling is the size of eQVzz/h, for the isotope's tabulated quadrupole moment Q (Stone, IAEA, INDC(NDS)-0833, 2021).", "The gradient at Pd is what is left of large parts that cancel. In our repeats of gradients over 0.3 × 10²¹ V/m² that passed our other checks, our DFT code's and VASP's sizes differed by over a quarter at 3 of 36 sites of Pd and 12 of 55 of Pt."], "caution": "Some of these results are doubtful; see the notes after them.", "structure": {"cell": {"a": 5.847, "b": 8.08, "c": 5.569}, "sites": [["La", "4d", 0.1447, 0.1017, 0.25], ["Pd", "4d", 0.3748, 0.4622, 0.25], ["Al", "4c", 0.6339, 0.25, 0]], "relaxed_in": "r²SCAN", "starting_structure": "a calculated one from the Alexandria database"}, "values": {"sites": {"La": {"Vzz_1e21_V_per_m2": -11.8, "asymmetry": 0.75, "isotope": "139La", "quadrupole_coupling_size_MHz": 58.8, "highest_NQR_line_MHz": 11.8}, "Pd": {"Vzz_1e21_V_per_m2": 8.77, "asymmetry": 0.54, "isotope": "105Pd", "quadrupole_coupling_size_MHz": 140, "highest_NQR_line_MHz": 40.0}, "Al": {"Vzz_1e21_V_per_m2": -1.27, "asymmetry": 0.81, "Vzz_axis": "along b", "isotope": "27Al", "quadrupole_coupling_size_MHz": 4.5, "highest_NQR_line_MHz": 1.23}}}, "ground_state": {"method": "r²SCAN", "program": "our DFT code", "energy_above_hull_meV_per_atom": 38, "magnetic_order": "none"}, "notes_on_the_results": {"notes": ["By Löwdin's projections, Al's p orbital along the axis of Vzz holds 0.84 electrons, and the two across it 0.74 each on average. These counts move charge from anions to cations, so they compare only between sites with like neighbours, and to about 0.03 electron. In our tests an imbalance of under 0.2 electron followed the gradient poorly.", "At La and Pd, a coarser mesh of k-points may change the gradient by up to a quarter, or by 0.04 × 10²¹ V/m² where it is small.", "Where the asymmetry is near 1, Vzz's sign and axis say little.", "The remaining notes are on the crystal's structure and ground state.", "The crystal lies 38 meV per atom above another structure of this formula, one built by analogy with a form of SmPdAl, in space group Pnma."]}, "run_times": {"this_property": ["Our DFT code, r²SCAN single point with electric field gradients, 2 runs (12 atoms): 15 s (350 k-points) and 24 s (756 k-points) on 16 vCPUs (Intel Xeon).", "Our DFT code, r²SCAN single point (12 atoms, 350 k-points): 16 s on 16 vCPUs (Intel Xeon).", "Together these used 15 vCPU-minutes."]}}